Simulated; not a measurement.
{"formula": "AgMg2AlS4", "space_group": "I-42m", "property": "shifts of the vibrations at Γ with pressure", "method": {"name": "harmonic modes at Γ, from force constants by perturbation theory in r²SCAN, in cells with 2% less and more volume, with the shape and atoms relaxed", "program": "The DFT code, with our own scripts for the modes and their slopes", "known_error": "In our tests on 14 insulators without moments, half of 62 measured slopes, all under 10 cm⁻¹ per GPa, were met within 0.4, and nine in ten within 1.1."}, "notes": ["A Grüneisen parameter is −d ln ν/d ln V, and a slope is that times the frequency over the bulk modulus, both at zero pressure and 0 K.", "In our tests, two codes' Grüneisen parameters differed by up to 0.15 for lines above 170 cm⁻¹, and mostly by up to 0.4 for those from 90 to 150, and none under 90 was compared. For a line near 90 cm⁻¹ that pressure softens fast, they were −5.9 and −4.4.", "Polar modes are taken at their transverse frequencies.", "The remaining notes are on the crystal's structure and ground state.", "r²SCAN puts Cu's and Ag's filled d levels too high, so such a compound's gap is typically 0.6 to 1.1 eV too narrow, and can close."], "values": {"highest_mode_slope_cm-1_per_GPa": 7.9, "highest_mode_gruneisen_parameter": 1.16, "least_gruneisen_parameter_of_modes_from_50_cm-1": -1.2, "modes": [{"frequency_cm-1": 64, "symmetry": "E", "allowed_in": "Raman and infrared", "gruneisen_parameter": -1.2, "slope_cm-1_per_GPa": -1.2, "kinetic_energy_and_motion": "Ag 50%, S 29%, Mg 20%"}, {"frequency_cm-1": 67, "symmetry": "B2", "allowed_in": "Raman and infrared", "gruneisen_parameter": 1.2, "slope_cm-1_per_GPa": 1.3, "kinetic_energy_and_motion": "Ag 62%, S 20%"}, {"frequency_cm-1": 146, "symmetry": "B1", "allowed_in": "Raman", "gruneisen_parameter": -0.7, "slope_cm-1_per_GPa": -1.6, "kinetic_energy_and_motion": "Mg 62%, S 38%"}, {"frequency_cm-1": 177, "symmetry": "E", "allowed_in": "Raman and infrared", "gruneisen_parameter": -0.24, "slope_cm-1_per_GPa": -0.7, "kinetic_energy_and_motion": "S 45%, Mg 27%, Al 25%"}, {"frequency_cm-1": 193, "symmetry": "E", "allowed_in": "Raman and infrared", "gruneisen_parameter": 1.4, "slope_cm-1_per_GPa": 4.2, "kinetic_energy_and_motion": "S 70%, Mg 17%"}, {"frequency_cm-1": 237, "symmetry": "B2", "allowed_in": "Raman and infrared", "gruneisen_parameter": 0.86, "slope_cm-1_per_GPa": 3.2, "kinetic_energy_and_motion": "S 81%"}, {"frequency_cm-1": 253, "symmetry": "A1", "allowed_in": "Raman", "gruneisen_parameter": 1.33, "slope_cm-1_per_GPa": 5.3, "kinetic_energy_and_motion": "S 100%"}, {"frequency_cm-1": 270, "symmetry": "A2", "allowed_in": "neither Raman nor infrared", "gruneisen_parameter": 1.3, "slope_cm-1_per_GPa": 5.5, "kinetic_energy_and_motion": "S 100%"}, {"frequency_cm-1": 324, "symmetry": "B2", "allowed_in": "Raman and infrared", "gruneisen_parameter": 1.22, "slope_cm-1_per_GPa": 6.2, "kinetic_energy_and_motion": "Mg 77%, S 18%"}, {"frequency_cm-1": 326, "symmetry": "E", "allowed_in": "Raman and infrared", "gruneisen_parameter": 1.67, "slope_cm-1_per_GPa": 8.5, "kinetic_energy_and_motion": "Mg 71%, S 25%"}, {"frequency_cm-1": 345, "symmetry": "B1", "allowed_in": "Raman", "gruneisen_parameter": 1.87, "slope_cm-1_per_GPa": 10.1, "kinetic_energy_and_motion": "S 62%, Mg 38%"}, {"frequency_cm-1": 349, "symmetry": "E", "allowed_in": "Raman and infrared", "gruneisen_parameter": 1.79, "slope_cm-1_per_GPa": 9.8, "kinetic_energy_and_motion": "S 51%, Mg 49%"}, {"frequency_cm-1": 351, "symmetry": "A1", "allowed_in": "Raman", "gruneisen_parameter": 0.97, "slope_cm-1_per_GPa": 5.3, "kinetic_energy_and_motion": "S 100%"}, {"frequency_cm-1": 430, "symmetry": "E", "allowed_in": "Raman and infrared", "gruneisen_parameter": 1.23, "slope_cm-1_per_GPa": 8.2, "kinetic_energy_and_motion": "Al 60%, S 40%; stretches Al–S"}, {"frequency_cm-1": 436, "symmetry": "B2", "allowed_in": "Raman and infrared", "gruneisen_parameter": 1.16, "slope_cm-1_per_GPa": 7.9, "kinetic_energy_and_motion": "Al 60%, S 40%; stretches Al–S"}], "bulk_modulus_GPa": 64, "percent_change_of_axes_for_1_percent_of_volume": {"a": 0.3, "c": 0.4}}, "structure": {"cell": {"a": 5.718, "c": 10.754}, "sites": [["Ag", "2a", 0, 0, 0], ["Mg", "4d", 0, 0.5, 0.25], ["Al", "2b", 0, 0, 0.5], ["S", "8i", 0.2264, 0.2264, 0.3772]], "relaxed_in": "r²SCAN", "starting_structure": "a calculated one, made by putting other elements into a structure from the Materials Project or the Crystallography Open Database and relaxing it with the learned potential PET-OMat"}, "ground_state": {"method": "r²SCAN", "program": "dft", "energy_above_hull_meV_per_atom": 9, "magnetic_order": "none"}, "notes_on_the_results": {"notes": ["A separate calculation of its harmonic spectrum, by frozen waves, found no imaginary mode at its own wavevectors."]}, "run_times": {"this_property": ["r²SCAN relaxation in a fixed cell, 7 runs (8 atoms, 245 k-points): from 11 s (1 step) to 23 s (3 steps) on 4 vCPUs (AMD EPYC), summing to 1.9 min.", "r²SCAN DFPT Γ-point phonons with their ground state, 3 runs (8 atoms, 75 k-points): 11 to 14 s each on 16 vCPUs (AMD EPYC), summing to 36 s.", "Together these used 17 vCPU-minutes."]}}